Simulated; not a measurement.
{"formula": "KUWO6", "space_group": "Imma", "property": "Bader charges", "method": {"name": "r²SCAN+U (U = 1 eV on uranium and 3 eV on W), with Bader's analysis of the density", "program": "our DFT code", "known_error": "In our tests on over 100 crystals, our DFT code's and VASP's mean charges of an element differed by 0.01 e in the median, and by about 0.3 e at most, in perchlorates, where our DFT code's match a calculation with all the electrons."}, "notes": ["A Bader charge is not an oxidation state: in a salt it's usually smaller, and in an alloy it also counts how the atoms share the space.", "Our own script averages the atoms' charges, and gives any maximum of the density on a bond between two like atoms of a non-metal or metalloid to those atoms.", "The values leave out spin–orbit coupling.", "The remaining notes are on the crystal's structure and ground state.", "The ground state's moments on uranium are the spins alone, without the orbital moments that spin–orbit coupling brings. The real moments on uranium, and their order, may be quite different, or they may vanish.", "In our tests on UO₂, CeO₂ and CeF₃, the gap in r²SCAN+U was about 1 to 3 eV too narrow (against the measured gaps in Chen and Kaltsoyannis, J. Phys. Chem. C 126, 11426, 2022; Lukens et al., Chemical Science, 2023; and Itoh et al., Journal of Luminescence, 2009).", "With spin–orbit coupling a gap in r²SCAN+U is usually too narrow, so it needn't be nearer the real one than the gap without.", "r²SCAN+U can choose the wrong magnetic order, or give one to a crystal that really has none."], "caution": "The crystal's structure or ground state is in some doubt; see the notes after the results.", "values": {"mean_charges_e": {"K": 0.93, "U": 2.9, "W": 3.28, "O": -1.18}, "mean_basin_volumes_Å3": {"K": 25.7, "U": 15.5, "W": 8.5, "O": 16.9}}, "structure": {"cell": {"a": 7.398, "b": 7.738, "c": 10.869}, "sites": [["K", "4e", 0, 0.25, 0.6509], ["U", "4a", 0, 0, 0], ["W", "4c", 0.25, 0.25, 0.25], ["O", "4e", 0, 0.25, 0.2947], ["O", "4e", 0, 0.25, 0.9191], ["O", "16j", 0.205, 0.074, 0.131]], "relaxed_in": "r²SCAN+U (U = 1 eV on uranium and 3 eV on W)", "starting_structure": "a calculated one from the Alexandria database"}, "ground_state": {"method": "r²SCAN+U", "program": "our DFT code", "energy_above_hull_meV_per_atom": 60, "magnetic_order": "antiferromagnetic"}, "notes_on_the_results": {"notes": ["The basins leave out 3% of the cell, where the density is under 0.001 electrons per bohr³.", "The remaining notes are on the crystal's structure and ground state.", "The ground state's band edges weren't searched for again with spin–orbit coupling, so its gap with that may be too wide."]}, "run_times": {"this_property": ["Our DFT code, r²SCAN+U single point with Bader charges (36 atoms, 64 k-points, spin-polarised): 59 s on 16 vCPUs (Intel Xeon)."]}}